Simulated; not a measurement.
{"formula": "CdZn4Se5", "space_group": "R3m", "property": "barrier to an ion's migration", "of": {"ion": "Zn", "charge": 2, "mechanism": "interstitial", "path": "the easiest"}, "method": {"name": "HSE06 in a supercell, on paths from nudged elastic bands in the learned potential PET-MAD", "program": "The DFT code, with UPET 0.3.1 and ASE 3.30 for the paths", "known_error": "In our tests on 21 barriers of charged defects in insulators, nearly all of them vacancies, HSE06 missed the measured one by 0.16 eV on average and was too low in 17, where r²SCAN missed by 0.13 eV."}, "notes": ["The barrier is the least energy, above the lowest form of one isolated interstitial, at which the hops that were found join into an endless path. The energy to make the interstitial, its binding to other defects, and zero-point motion are left out.", "The supercell has 70 atoms and repeats every 10.7 Å, with the crystal's lattice held. The interstitial is made by adding Zn²⁺, against a uniform background charge, so no polaron goes with it. The lattice is r²SCAN's, and HSE06's own could give another barrier. The potential has no notion of charge, so its own energies may be those of another charge.", "The potential's own figures, the hops' lengths and the size corrections come from structures that the learned potential PET-MAD relaxed and DFT didn't. The potential was trained on r²SCAN, and has no notion of charge.", "Each energy has its own size correction, for the strain between the defect and its periodic copies, which the potential finds in a cell of 280 atoms.", "HSE06 samples the supercell's whole zone with one special k-point.", "The search follows a limited number of forms and hops, and can miss a lower path.", "Fixed settings of the search for hops, unless a run says otherwise: BFGS relaxes the defect's forms to 0.015 eV/Å or for 150 steps, whichever comes first. Each hop is first relaxed halfway along, in up to 5 of the roomiest ways past the atoms in between. Only hops that may bear on a barrier, and a few more, get a band, by one of those ways. Another way gets one only if its middle lies below that band's top, so a lower way can be missed. A band starts with 5 to 9 images between its ends, and has springs of 1 eV/Å² and the improved tangent. FIRE moves it to 0.3 eV/Å or for 25 steps, and then, with its top image climbing and looser limits for the others, to 0.04 eV/Å or for 80 steps. A band that passes a resting place is split there. A top image that hasn't settled is then moved on its own, by BFGS. A hop is given up if its ends relax to other places, if over 0.12 eV/Å is left on its top image, or if an atom jumps over 2.2 Å between images. In a larger cell BFGS relaxes each form and saddle to 0.01 eV/Å or for 110 steps, with a saddle kept from moving along its unstable mode, or along its band if none is found. It counts as lost there if its fastest atom's distance to one of its 4 nearest neighbours changes by over 0.3 Å. Any band still running 120 minutes into the search is stopped, and so is any relaxation at 180 minutes.", "Fixed settings of the denser bands in PET-MAD: up to 12 hops that still have no saddle, and may decide the easiest path or the barrier that was asked for, get such bands from two starts, and keep the lower. Those have 7 to 35 images between their ends, whatever number the run has set, and springs of 5 eV/Å². FIRE moves them whole for up to 250 steps, and only then do their top images climb, by BFGS. They are given up 220 minutes into the search, and in this potential the search's other two limits on time are 180 minutes longer than usual.", "Fixed settings of DFT's correction of a hop: it takes up to 10 quasi-Newton steps, which start from the potential's force constants and move no atom over 0.2 Å. They end once the next is predicted to change the energy by under 0.02 eV, or 0.06 after the last that is allowed, and that change is added. A saddle whose first forces reach 0.15 eV/Å (rms) is also tested by a step off it, if any step is left. HSE06 takes its own such steps after the semilocal functional's, from that one's geometry and force constants wherever it has settled the cell.", "The remaining notes are on the crystal's structure and ground state.", "The gap in r²SCAN is typically 20 to 30% too narrow, by our tests."], "caution": "The crystal's structure or ground state is in some doubt; see the notes after the results.", "structure": {"cell": {"a": 4.061, "c": 50.14}, "sites": [["Cd", "3a", 0, 0, 0], ["Zn", "3a", 0, 0, 0.1979], ["Zn", "3a", 0, 0, 0.4018], ["Zn", "3a", 0, 0, 0.5958], ["Zn", "3a", 0, 0, 0.7998], ["Se", "3a", 0, 0, 0.0526], ["Se", "3a", 0, 0, 0.2468], ["Se", "3a", 0, 0, 0.4507], ["Se", "3a", 0, 0, 0.6445], ["Se", "3a", 0, 0, 0.8487]], "relaxed_in": "r²SCAN", "starting_structure": "a calculated one from the Alexandria database"}, "values": {"barrier_eV": 0.76, "path_crosses_the_crystal": "in the ab plane", "hops_calculated_in_DFT": [{"between": "form A and form A", "length_Å": 4.06, "direction": "along a", "saddle_above_the_lowest_form_eV": 0.76}], "neighbours_of_the_moving_ion": {"at_the_limiting_saddle": "3 Se at 2.45 to 2.61 Å and 1 Cd at 2.78 Å", "nearest_other_atom_there": "Zn at 2.72 Å", "nearest_Se_there_had_they_not_moved": "2.45 to 2.71 Å"}, "size_correction_in_the_barrier_eV": 0.07, "by_the_learned_potential_alone": {"barrier_eV": 0.79, "energies_along_the_limiting_hop_without_size_correction_eV": [0.0, 0.05, 0.28, 0.58, 0.71, 0.65, 0.71, 0.64, 0.42, 0.12, 0.0], "limiting_hop_bows_by_Å": 1.3}}, "ground_state": {"method": "r²SCAN", "program": "dft", "energy_above_hull_meV_per_atom": 17, "magnetic_order": "none"}, "notes_on_the_results": {"notes": ["As the potential relaxes it, without DFT, the interstitial can rest in several forms. Form A is at (0.00, 0.00, 0.30), with 4 Se at 2.44 to 2.49 Å, 3 Cd at 3.16 Å and 3 Zn at 3.06 Å. Form B, which is 0.50 eV higher, is at (0.67, 0.33, 0.23), with 4 Se at 2.47 Å and 6 Zn at 2.99 Å. Form C, which is 0.56 eV higher, is at (0.33, 0.67, 0.17), with 4 Se at 2.48 Å and 6 Zn at 2.99 Å. Form D, which is 0.64 eV higher, is at (0.67, 0.33, 0.03), with 4 Se at 2.48 to 2.55 Å, 3 Cd at 3.05 Å and 3 Zn at 3.13 Å.", "For the interstitial, DFT's energy is that of a structure which the potential relaxed and DFT didn't, since DFT's forces on it were already small.", "In the potential, and before any correction for the cell's size, the limiting hop has a resting place on the way, 0.06 eV below the saddle.", "For comparison, r²SCAN by the DFT code puts the limiting saddle 0.76 eV above the same form of the interstitial, with the same correction for the cell's size, where HSE06 has 0.76. r²SCAN's forces were already small for the interstitial, which it left as the potential had relaxed it.", "On the interstitial as the potential had relaxed it, HSE06 found forces of 0.06 eV/Å (rms), for which the change from relaxing, under 0.02 eV, was only estimated. On the saddle as r²SCAN had relaxed it, HSE06 found forces of 0.05 eV/Å (rms), for which the change from relaxing, under 0.02 eV, was only estimated.", "Of 33 candidate hops, the potential has a finished band for 21. The search dropped 6 of the 33 beforehand, for lying over about 5 eV halfway or for sliding to another resting place. With no correction for the cell's size, it has the limiting hop's top at 0.71 eV. The lowest hops that this calculation left to the potential are one from form A to form B, of 4.05 Å, with its top at 0.96 eV; one from form A to form A, in which 2 atoms move together, by 2.91 and 2.91 Å, at 1.02 eV; one from form A to form A, in which 2 atoms move together, by 4.99 and 2.91 Å, at 1.03 eV. Those with no finished band include one from form A to form B, in which 2 atoms move, by 4.99 and 2.83 Å, whose roughly relaxed middle lies at 0.89 eV.", "HSE06's barrier was sought only for the easiest path. In the semilocal functional, the easiest path takes 0.76 eV, and joining hops into one network in all three directions takes 1.54 eV, by a calculation that rests partly on structures which only the potential relaxed. The search sought no hop to a further resting place, which the potential alone puts 0.99 eV above the lowest form in the cell of 70 atoms. That is below the potential's own top for the 1.54 eV hop, so a path by way of it might be lower.", "In the supercell the potential has 0.71 eV for the saddle that limits its own easiest path, and on the same structures, with no atom moved, a second potential, PET-OMat, has 0.44 eV.", "The remaining notes are on the crystal's structure and ground state.", "Another structure of this formula, one from the Materials Project in space group I-4m2, lies 8 meV per atom below the crystal."]}, "run_times": {"this_property": ["HSE06 single point, 3 runs: from 13 s (10 atoms, 25 k-points) to 1.8 min (71 atoms, 1 k-point, charged cell) on 16 vCPUs (AMD EPYC), summing to 3.7 min.", "r²SCAN single point, 4 runs: from 7 s (10 atoms, 25 k-points) to 44 s (71 atoms, 1 k-point, charged cell) on 4 vCPUs (AMD EPYC), summing to 2.2 min.", "The learned potential PET-MAD, relaxations and nudged elastic bands for an interstitial's hops, then single points of the smaller cell in PET-OMat (71 atoms, at least 21 paths, minima and saddles relaxed again with 281 atoms): 2.0 h on 16 vCPUs (AMD EPYC).", "The learned potential PET-MAD, finite-difference Hessian to precondition DFT's steps, 2 runs (71 atoms): 65 to 70 s each on 4 vCPUs (AMD EPYC).", "Together these used 33 vCPU-hours."]}}